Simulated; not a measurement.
{"material": "amorphous SiO₂/largely crystalline HfO₂ with an oxide layer of 75% Ga and 25% Y", "family": "dipole layers between amorphous silica and largely crystalline hafnia", "design": {"dopant": "Ga", "codopant": "Y", "share": 25}, "added_cations_1e14_per_cm2": {"Ga": 5.44, "Y": 1.81}, "method": "Learned potentials made this structure. NEP89 quenched the two films, and PET-MAD relaxed them, and then, with every mass set to 25 u, melted the middle of the stack at 5000 K, held it at 3200 K for 4.5 ps, cooled it to 1400 K in 9 ps and then to 100 K, and relaxed it. r²SCAN at 500 eV (PAW, Γ point, dipole correction) then relaxed it for up to 12 steps, towards 0.12 eV/Å. Atoms tagged 0 stayed where the potentials put them, and those tagged 2 moved as one body. The undoped stacks' and crystalline oxides' values were calculated beforehand in the DFT code, with the same PAW files. A threshold shift is the vacuum step of a blank, which is the same stack with a layer of HfO₂, less this stack's.", "check_against_measurements": "This method missed its check: for six elements, differences between mean shifts were 0.32 V off, where 0.25 was allowed and predicting no change gives 0.44. That supports a large change's direction, and not its size. The other quantities are unchecked. No measured shift was compared for Ga. Measured with Y alone, in other stacks: −0.14 V for 0.1 nm of its oxide, and −0.22 V for 0.7 nm (Zheng et al., IEEE Transactions on Electron Devices, 2022).", "limits": "There is no silicon channel, gate metal or fixed charge, and the layer was put at the interface by hand. The potentials have no explicit long-range electrostatics. PET-MAD's energies favour large dipoles more than r²SCAN's do, so it probably exaggerates differences between layers. The slab's free faces can set its gap. The melt's height is fixed by an assumed volume for each oxide, which the added thickness mostly repeats.", "note": "This is one small glass. Its step scatters from glass to glass by 0.6 to 1.2 V, depending on the layer, so only the mean of many is a prediction. A state's shares are as the DFT code divides it among the atoms, and another division would give other shares.", "zero_of_the_shifts": "The blank only adds HfO₂ to HfO₂, which should shift nothing, yet its vacuum step lies 0.26 ± 0.05 V from that of the stack with no layer, for an unknown cause. So the zero of these shifts is unsure by about that much, and those from the blank were mostly more negative than the measured ones. This layer's mean shift is negative from the blank and positive from the stack with no layer, so the calculation doesn't show which way it moves a threshold.", "threshold_shift_of_all_cells_V": {"mean": -0.03, "standard_error": 0.063, "cells": 128, "mean_from_the_stack_with_no_layer": 0.234}, "r2SCAN": {"vacuum_step_hafnia_less_silica_eV": -1.576, "slab_gap_eV": 4.077, "highest_filled_state_shares": {"O": 0.94, "Si": 0.01, "Hf": 0.0, "Ga": 0.03, "Y": 0.02}, "lowest_empty_state_shares": {"O": 0.51, "Si": 0.02, "Hf": 0.3, "Ga": 0.14, "Y": 0.03}, "threshold_shift_V": -0.214, "largest_force_left_eV_per_angstrom": 0.118, "dopants": {"Ga": {"effective_coordination_number": 4.08, "oxygen_bond_angstrom": 1.881, "share_of_its_oxygens_on_Si": 0.26, "share_of_its_oxygens_on_Hf": 0.53}, "Y": {"effective_coordination_number": 4.25, "oxygen_bond_angstrom": 2.193, "share_of_its_oxygens_on_Si": 0.22, "share_of_its_oxygens_on_Hf": 0.44}}, "Si_O_Si_bridges": 45, "oxygens_on_one_Si": 6, "O_O_bonds": 0}, "structure_from_the_learned_potentials": {"cell_angstrom": [10.5, 10.5, 29.0], "elements": "O O Si O Si O Si O O O O Si O Si O O Si O O O O O O Si O O O O Si O O O Si Si Si O O Si O O Si O Si O O Si Si O O Si O Si Si O Si Si O O O O O O O O O O O Si O O Si Si Hf O O Hf O Hf Hf O O O O O O Hf O Hf O O O O O Hf Hf O Hf Hf O O Hf Hf O O Hf Hf Hf O O Hf O Hf O O O O O O Hf Hf O O O Hf O Hf O O O O O O O O O O O O Hf O O O Hf Hf O Ga O Y O O Ga O O O Ga O Ga O O Ga O Ga Y O", "tags": "11100011000100101010111111001111011110100100110001010000101110011011010122222211221222221121222212211121121121211122221212121121112111112112112111111111111111111111", "positions_angstrom": [[7.227, 2.909, 10.602], [3.399, 5.54, 10.09], [0.516, 6.252, 11.034], [10.055, 2.446, 9.13], [4.059, 4.326, 6.18], [10.076, 6.903, 7.972], [3.3, 6.306, 11.515], [1.193, 10.106, 15.945], [9.13, 8.247, 6.093], [6.52, 6.773, 7.935], [8.006, 0.011, 6.025], [4.418, 8.898, 10.651], [5.602, 4.932, 6.114], [1.937, 6.441, 5.872], [1.121, 7.317, 9.932], [5.473, 0.71, 6.762], [6.142, 5.614, 12.008], [7.048, 4.171, 8.167], [7.09, 6.866, 12.311], [9.766, 10.467, 7.878], [9.352, 0.522, 10.459], [5.519, 7.977, 9.968], [3.631, 9.687, 9.486], [2.879, 0.627, 9.56], [4.839, 3.388, 9.524], [9.722, 6.855, 11.757], [3.003, 5.303, 5.334], [2.064, 6.485, 7.497], [0.266, 0.837, 11.299], [6.671, 4.302, 12.797], [2.076, 3.346, 9.509], [4.566, 5.811, 12.42], [3.913, 1.186, 6.606], [8.318, 7.685, 11.576], [6.379, 3.907, 9.622], [5.102, 9.957, 11.678], [1.785, 6.025, 12.076], [9.46, 9.825, 6.388], [6.308, 5.318, 10.419], [7.665, 1.368, 8.22], [1.809, 9.397, 6.129], [8.072, 7.783, 9.953], [6.841, 5.403, 7.111], [6.835, 9.361, 8.138], [0.432, 0.288, 12.831], [0.544, 3.308, 10.084], [6.793, 7.977, 8.994], [0.389, 10.054, 5.604], [3.007, 0.001, 5.897], [4.413, 0.887, 12.104], [3.948, 2.685, 5.888], [3.441, 4.178, 9.217], [1.074, 7.456, 8.332], [0.328, 6.162, 5.567], [9.141, 1.09, 8.894], [9.542, 6.713, 6.445], [3.6, 0.595, 13.477], [3.537, 4.511, 7.66], [3.574, 1.407, 10.827], [5.569, 1.959, 12.405], [0.104, 4.844, 10.332], [3.166, 1.264, 8.052], [1.465, 8.93, 7.692], [0.493, 2.462, 11.465], [3.43, 7.913, 11.448], [2.218, 7.992, 5.367], [7.524, 2.971, 15.665], [6.908, 2.812, 12.205], [8.254, 5.712, 6.332], [1.374, 0.383, 10.134], [6.946, 0.243, 7.268], [8.65, 2.56, 14.596], [9.831, 8.796, 23.229], [2.827, 2.298, 21.66], [8.076, 4.702, 23.656], [8.08, 0.888, 22.14], [9.825, 2.3, 21.657], [4.578, 0.888, 22.144], [4.496, 4.933, 17.887], [8.208, 3.679, 19.686], [2.828, 7.546, 21.644], [1.079, 9.94, 23.661], [8.016, 8.962, 19.806], [8.082, 9.944, 23.661], [9.829, 5.019, 21.841], [6.33, 8.797, 23.233], [6.328, 10.273, 21.851], [1.081, 6.134, 22.124], [4.494, 3.629, 19.616], [4.638, 3.349, 16.383], [4.576, 9.944, 23.666], [1.109, 8.947, 19.518], [9.834, 7.546, 21.641], [2.83, 3.552, 23.242], [6.328, 3.555, 23.237], [8.077, 2.258, 23.613], [2.713, 2.568, 19.603], [9.827, 3.553, 23.239], [9.83, 10.273, 21.845], [6.399, 4.233, 18.113], [4.51, 10.418, 18.287], [8.188, 5.226, 18.318], [4.58, 2.256, 23.617], [7.517, 8.375, 15.372], [6.306, 7.766, 19.506], [1.079, 0.887, 22.139], [9.885, 2.5, 19.501], [2.76, 6.429, 18.074], [1.079, 7.498, 23.599], [9.832, 7.865, 19.529], [1.079, 4.696, 23.657], [1.051, 5.246, 18.297], [2.651, 3.832, 17.845], [6.227, 9.291, 17.872], [6.329, 5.02, 21.836], [8.082, 7.504, 23.595], [6.324, 2.299, 21.656], [2.831, 5.017, 21.843], [2.871, 7.81, 19.552], [8.08, 6.137, 22.122], [4.258, 0.818, 16.34], [4.58, 4.701, 23.657], [8.066, 6.377, 20.005], [2.829, 8.795, 23.231], [8.042, 1.153, 19.974], [8.057, 10.389, 18.38], [1.075, 2.253, 23.614], [4.697, 6.382, 19.798], [9.663, 9.2, 17.926], [6.404, 1.376, 17.919], [6.331, 7.55, 21.643], [1.095, 6.458, 20.012], [1.023, 1.165, 20.001], [9.781, 1.157, 18.0], [9.724, 3.748, 14.481], [1.011, 3.741, 19.758], [4.583, 7.503, 23.595], [6.93, 6.799, 17.803], [6.332, 2.685, 19.537], [2.829, 10.271, 21.848], [9.866, 6.457, 18.105], [4.579, 1.138, 19.924], [4.58, 6.136, 22.122], [0.93, 10.34, 17.961], [9.386, 1.128, 15.01], [6.114, 7.756, 16.255], [2.966, 9.058, 17.785], [8.05, 9.956, 14.14], [4.547, 8.62, 15.306], [2.613, 1.234, 18.064], [4.632, 10.346, 14.791], [1.52, 2.426, 15.462], [4.573, 8.948, 19.775], [6.315, 0.622, 14.858], [0.722, 0.813, 14.622], [9.961, 3.949, 17.627], [3.064, 2.338, 16.495], [4.752, 6.401, 16.466], [1.296, 5.524, 16.168], [6.015, 2.054, 16.109], [8.378, 9.086, 12.289], [0.419, 3.978, 15.776], [2.866, 7.464, 16.107], [8.086, 2.145, 13.09]]}, "structure_after_r2SCAN": {"cell_angstrom": [10.5, 10.5, 29.0], "elements": "O O Si O Si O Si O O O O Si O Si O O Si O O O O O O Si O O O O Si O O O Si Si Si O O Si O O Si O Si O O Si Si O O Si O Si Si O Si Si O O O O O O O O O O O Si O O Si Si Hf O O Hf O Hf Hf O O O O O O Hf O Hf O O O O O Hf Hf O Hf Hf O O Hf Hf O O Hf Hf Hf O O Hf O Hf O O O O O O Hf Hf O O O Hf O Hf O O O O O O O O O O O O Hf O O O Hf Hf O Ga O Y O O Ga O O O Ga O Ga O O Ga O Ga Y O", "tags": "11100011000100101010111111001111011110100100110001010000101110011011010122222211221222221121222212211121121121211122221212121121112111112112112111111111111111111111", "positions_angstrom": [[7.205, 2.884, 10.552], [3.417, 5.549, 10.063], [0.535, 6.23, 11.03], [10.055, 2.446, 9.13], [4.059, 4.326, 6.18], [10.076, 6.903, 7.972], [3.322, 6.3, 11.49], [1.229, 9.979, 15.685], [9.13, 8.247, 6.093], [6.52, 6.773, 7.935], [8.006, 0.011, 6.025], [4.422, 8.897, 10.638], [5.602, 4.932, 6.114], [1.937, 6.441, 5.872], [1.128, 7.3, 9.931], [5.473, 0.71, 6.762], [6.153, 5.588, 11.994], [7.048, 4.171, 8.167], [7.114, 6.83, 12.286], [9.766, 10.467, 7.878], [9.327, 0.505, 10.43], [5.539, 7.978, 9.99], [3.626, 9.652, 9.461], [2.859, 0.583, 9.514], [4.825, 3.364, 9.51], [9.737, 6.814, 11.759], [3.003, 5.303, 5.334], [2.064, 6.485, 7.497], [0.266, 0.777, 11.209], [6.682, 4.27, 12.773], [2.073, 3.354, 9.502], [4.578, 5.801, 12.406], [3.913, 1.186, 6.606], [8.334, 7.624, 11.518], [6.358, 3.897, 9.599], [5.102, 9.992, 11.63], [1.812, 6.006, 12.061], [9.46, 9.825, 6.388], [6.283, 5.298, 10.405], [7.665, 1.368, 8.22], [1.809, 9.397, 6.129], [8.089, 7.694, 9.9], [6.841, 5.403, 7.111], [6.835, 9.361, 8.138], [0.443, 0.133, 12.686], [0.554, 3.286, 10.09], [6.793, 7.977, 8.994], [0.389, 10.054, 5.604], [3.007, 0.001, 5.897], [4.374, 0.91, 12.034], [3.948, 2.685, 5.888], [3.439, 4.173, 9.211], [1.074, 7.456, 8.332], [0.328, 6.162, 5.567], [9.141, 1.09, 8.894], [9.542, 6.713, 6.445], [3.553, 0.572, 13.386], [3.537, 4.511, 7.66], [3.515, 1.393, 10.77], [5.486, 2.02, 12.344], [0.112, 4.817, 10.35], [3.166, 1.264, 8.052], [1.465, 8.93, 7.692], [0.527, 2.392, 11.443], [3.442, 7.913, 11.456], [2.218, 7.992, 5.367], [7.599, 2.929, 15.476], [6.875, 2.788, 12.145], [8.254, 5.712, 6.332], [1.343, 0.336, 10.026], [6.946, 0.243, 7.268], [8.718, 2.524, 14.397], [9.858, 8.65, 22.874], [2.854, 2.153, 21.305], [8.103, 4.557, 23.3], [8.107, 0.743, 21.785], [9.852, 2.155, 21.302], [4.605, 0.743, 21.788], [4.519, 4.792, 17.539], [8.256, 3.544, 19.309], [2.855, 7.401, 21.288], [1.106, 9.795, 23.306], [8.04, 8.812, 19.476], [8.109, 9.799, 23.306], [9.856, 4.874, 21.486], [6.357, 8.652, 22.878], [6.355, 10.128, 21.496], [1.108, 5.988, 21.768], [4.514, 3.488, 19.264], [4.684, 3.203, 16.05], [4.603, 9.798, 23.311], [1.13, 8.784, 19.194], [9.861, 7.401, 21.286], [2.857, 3.406, 22.886], [6.356, 3.41, 22.881], [8.104, 2.113, 23.257], [2.748, 2.435, 19.258], [9.854, 3.407, 22.884], [9.858, 10.128, 21.49], [6.415, 4.108, 17.796], [4.539, 10.261, 17.984], [8.219, 5.07, 17.929], [4.607, 2.111, 23.262], [7.553, 8.311, 15.118], [6.336, 7.616, 19.154], [1.106, 0.742, 21.784], [9.918, 2.362, 19.148], [2.804, 6.283, 17.741], [1.106, 7.352, 23.244], [9.845, 7.708, 19.176], [1.106, 4.551, 23.302], [1.09, 5.103, 17.96], [2.681, 3.693, 17.489], [6.249, 9.159, 17.572], [6.356, 4.874, 21.48], [8.109, 7.359, 23.239], [6.351, 2.154, 21.301], [2.858, 4.871, 21.488], [2.903, 7.663, 19.21], [8.107, 5.992, 21.766], [4.31, 0.659, 16.085], [4.608, 4.555, 23.302], [8.089, 6.222, 19.636], [2.856, 8.65, 22.876], [8.072, 1.018, 19.638], [8.081, 10.235, 18.058], [1.102, 2.108, 23.258], [4.73, 6.236, 19.451], [9.686, 9.049, 17.603], [6.46, 1.255, 17.602], [6.358, 7.404, 21.287], [1.123, 6.305, 19.663], [1.053, 1.012, 19.652], [9.806, 1.004, 17.68], [9.76, 3.723, 14.181], [1.048, 3.598, 19.419], [4.61, 7.358, 23.239], [6.959, 6.658, 17.436], [6.371, 2.561, 19.199], [2.856, 10.126, 21.492], [9.899, 6.306, 17.751], [4.6, 1.003, 19.588], [4.606, 5.99, 21.767], [0.962, 10.197, 17.681], [9.478, 1.121, 14.818], [6.141, 7.576, 15.892], [2.992, 8.914, 17.477], [8.167, 9.916, 13.972], [4.589, 8.474, 14.985], [2.624, 1.106, 17.73], [4.702, 10.212, 14.549], [1.599, 2.332, 15.127], [4.6, 8.795, 19.464], [6.369, 0.527, 14.606], [0.8, 0.723, 14.41], [10.037, 3.799, 17.264], [3.123, 2.182, 16.167], [4.776, 6.238, 16.104], [1.37, 5.432, 15.826], [6.086, 1.959, 15.826], [8.396, 9.063, 12.129], [0.517, 3.887, 15.423], [2.875, 7.327, 15.778], [8.073, 2.063, 12.942]]}, "run_times": ["melt and quench of 2 cells with the learned potential PET-MAD, 64 runs (164 atoms): 2,656 to 9,174 s each on 4 vCPUs (AMD EPYC, Intel Xeon).", "r²SCAN relaxation, 128 runs (164 atoms): 116 to 869 s each on 16 vCPUs (AMD EPYC, Intel Xeon).", "HSE06 single point, 4 runs (164 atoms): 796 to 1,583 s each on 16 vCPUs (Intel Xeon)."]}